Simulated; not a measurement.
{"material": "amorphous Zn₀.₈Ga₀.₂O₁.₁ on GaN", "family": "amorphous insulators on GaN and silicon carbide", "design": {"channel": "GaN", "host": "Zn", "guest": "Ga", "share": 0.2, "nitrogen": 0}, "what": "one cell of amorphous Zn₀.₈Ga₀.₂O₁.₁", "formula": "Ga14Zn56O77", "method": "Quenched from the melt with the learned potential PET-MAD, which also gave the vibrations, and relaxed with its cell in r²SCAN (our DFT code). The gap with vibrations is from one snapshot, so its difference from the gap at rest is noisy. A gap is at Γ. It passes over one filled level for every 20 anions, and up to as many empty ones that are spread over fewer than ten atoms. The optical permittivity is from r²SCAN in VASP.", "check_against_measurements": {"summary": "Barriers for holes were compared with 18 photoemission values from three groups, mostly of simple oxides on GaN. A change of insulator within one group's values was 0.63 eV off, against 1.03 eV for predicting no change, but among the metal oxides alone it was hardly better than predicting no change. Barriers for electrons failed the same check (1.6 eV off, no better than no change), and oxynitrides, the interface's own dipole and the other properties are unchecked.", "properties": {"barrier for holes": {"bar": "missed, with an error in a change of 0.63 eV, where 0.5 was allowed and predicting no change gives 1.03", "least_change_taken_as_resolved": "0.65 eV"}}, "failed": {"barrier for electrons": "an error in a change of 1.63 eV, against a bar of 0.50 and 1.60 for predicting no change"}}, "known_limit": "Against 12 measured cases on GaN and SiC, ten of this method's conduction edges were within about 0.8 eV, as often high as low. MgO's was about 3 eV too low, and that of an oxide of Al and Ti 1.5 eV too high. So a change in the barrier for electrons between insulators was no better than predicting none.", "caveats": ["By our own rule, a cell is partly crystallised if its cations' strongest Bragg peak is over half a perfect crystal's. Glassy ones have 0.15 to 0.4 of it, and some lie between.", "The hybrid's gaps of these glasses can miss those of real films by about 2 eV either way. Silica's is 9.9 eV against a measured 8.9 (Afanas'ev and Stesmans, 2000), and MgO's barriers on GaN are 2.3 eV for holes and 0.1 for electrons, against a measured 1.2 and 2.8 (Supardan and colleagues, 2019)."], "quench_ps": 15.3, "partly_crystallised": false, "density_g_cm3": 5.026, "optical_permittivity_zz": 3.813, "gap_ev": {"r2scan": 1.479, "hse06": 2.686, "dielectric_dependent_pbe0": 3.529, "dielectric_dependent_pbe0_with_vibrations": 3.222}, "cations": {"Ga": {"anions_around": 4.071, "median_bond_angstrom": 1.852}, "Zn": {"anions_around": 3.893, "median_bond_angstrom": 1.971}}, "largest_force_left_ev_angstrom": 0.046, "structure_from_learned_potential": {"lattice_angstrom": [[12.482, 0.0, 0.0], [0.0, 12.482, 0.0], [0.0, 0.0, 12.482]], "sites_fractional": [["O", 0.2263, 0.5411, 0.1365], ["O", 0.8174, 0.9948, 0.0898], ["Zn", 0.1138, 0.7382, 0.6249], ["O", 0.4175, 0.6061, 0.2192], ["Zn", 0.9033, 0.4729, 0.0468], ["O", 0.3921, 0.3681, 0.1384], ["O", 0.1034, 0.3766, 0.5882], ["O", 0.3639, 0.3218, 0.549], ["Zn", 0.7547, 0.7608, 0.3819], ["O", 0.6455, 0.2882, 0.1782], ["Zn", 0.8661, 0.5357, 0.8179], ["Zn", 0.476, 0.0097, 0.791], ["O", 0.2005, 0.6202, 0.5892], ["Zn", 0.9034, 0.2014, 0.5052], ["O", 0.5706, 0.9447, 0.4969], ["Zn", 0.1208, 0.8013, 0.3072], ["Zn", 0.0155, 0.7192, 0.8519], ["O", 0.6227, 0.3322, 0.9524], ["O", 0.2067, 0.4592, 0.3763], ["O", 0.4775, 0.1756, 0.8194], ["Ga", 0.3509, 0.8895, 0.0107], ["Zn", 0.0879, 0.8509, 0.0235], ["Ga", 0.2187, 0.2691, 0.8263], ["Zn", 0.5666, 0.6169, 0.2635], ["O", 0.0635, 0.7765, 0.4626], ["Zn", 0.8815, 0.0829, 0.9783], ["O", 0.472, 0.167, 0.0938], ["Zn", 0.5232, 0.323, 0.0782], ["O", 0.3669, 0.885, 0.1584], ["O", 0.359, 0.6177, 0.7705], ["O", 0.9726, 0.1859, 0.6489], ["Zn", 0.2137, 0.2791, 0.5554], ["Zn", 0.3696, 0.7464, 0.2048], ["O", 0.6077, 0.7138, 0.3698], ["Zn", 0.6607, 0.0459, 0.0824], ["Zn", 0.4046, 0.1381, 0.9609], ["O", 0.4275, 0.1904, 0.3293], ["Zn", 0.2747, 0.5637, 0.2952], ["Zn", 0.7158, 0.9846, 0.8374], ["Ga", 0.3778, 0.4758, 0.8224], ["O", 0.0633, 0.7751, 0.1635], ["O", 0.5517, 0.3611, 0.4722], ["O", 0.1445, 0.7182, 0.9472], ["Zn", 0.7485, 0.2864, 0.0557], ["O", 0.7739, 0.117, 0.5579], ["Zn", 0.4734, 0.6656, 0.8931], ["O", 0.9623, 0.0446, 0.4607], ["Zn", 0.1044, 0.1129, 0.6656], ["Zn", 0.6921, 0.415, 0.483], ["O", 0.6121, 0.0005, 0.7223], ["Zn", 0.9918, 0.3425, 0.6838], ["Zn", 0.5519, 0.1721, 0.2344], ["Zn", 0.0953, 0.1589, 0.1439], ["Zn", 0.8272, 0.9794, 0.504], ["Zn", 0.0669, 0.9326, 0.4803], ["O", 0.132, 0.004, 0.7931], ["O", 0.9923, 0.7963, 0.7049], ["O", 0.7993, 0.8991, 0.6355], ["O", 0.3732, 0.7544, 0.9591], ["O", 0.4443, 0.5689, 0.554], ["O", 0.8199, 0.7339, 0.1002], ["O", 0.3766, 0.9828, 0.6742], ["O", 0.7833, 0.5272, 0.9588], ["O", 0.4135, 0.9859, 0.9262], ["Zn", 0.6426, 0.8815, 0.6253], ["O", 0.6065, 0.6148, 0.8428], ["O", 0.6429, 0.4648, 0.6307], ["Zn", 0.3155, 0.8293, 0.4237], ["Zn", 0.7509, 0.3625, 0.6875], ["O", 0.6633, 0.0974, 0.9421], ["Ga", 0.3395, 0.6539, 0.6206], ["Ga", 0.4557, 0.2524, 0.457], ["Zn", 0.7173, 0.4177, 0.2356], ["Zn", 0.9325, 0.2784, 0.2345], ["Zn", 0.6548, 0.606, 0.681], ["O", 0.2383, 0.1244, 0.2013], ["O", 0.9587, 0.1206, 0.2352], ["O", 0.776, 0.468, 0.3675], ["O", 0.868, 0.034, 0.8253], ["Ga", 0.237, 0.9396, 0.6966], ["O", 0.8887, 0.7063, 0.3134], ["O", 0.781, 0.9213, 0.3615], ["Ga", 0.4863, 0.4347, 0.5914], ["O", 0.035, 0.4025, 0.9942], ["O", 0.2596, 0.7292, 0.3201], ["O", 0.0393, 0.1352, 0.0008], ["Ga", 0.9366, 0.6941, 0.1785], ["Ga", 0.4389, 0.9993, 0.54], ["O", 0.2454, 0.2012, 0.6976], ["Zn", 0.132, 0.329, 0.3515], ["Zn", 0.6246, 0.4828, 0.9221], ["O", 0.1413, 0.9564, 0.3191], ["O", 0.2593, 0.1872, 0.9398], ["O", 0.0907, 0.3061, 0.2001], ["O", 0.8456, 0.3715, 0.1508], ["O", 0.072, 0.2903, 0.8201], ["O", 0.8348, 0.7082, 0.5169], ["O", 0.8283, 0.3488, 0.5446], ["O", 0.9937, 0.5372, 0.4599], ["Zn", 0.6289, 0.9679, 0.3612], ["Zn", 0.7354, 0.6141, 0.0804], ["O", 0.4493, 0.5125, 0.9504], ["O", 0.6966, 0.2225, 0.7364], ["Zn", 0.3404, 0.2317, 0.1685], ["O", 0.2069, 0.946, 0.0318], ["O", 0.8521, 0.235, 0.9578], ["Zn", 0.8427, 0.0116, 0.2454], ["Ga", 0.6163, 0.2125, 0.8604], ["O", 0.8743, 0.3939, 0.7677], ["O", 0.6394, 0.5345, 0.1599], ["Zn", 0.2887, 0.1028, 0.3599], ["Zn", 0.8381, 0.1351, 0.71], ["Zn", 0.7083, 0.7295, 0.8529], ["Zn", 0.2371, 0.9681, 0.1936], ["Zn", 0.9851, 0.9359, 0.7939], ["O", 0.7998, 0.665, 0.7468], ["Zn", 0.1019, 0.4643, 0.8584], ["O", 0.6424, 0.0467, 0.2334], ["Ga", 0.955, 0.6747, 0.4402], ["Ga", 0.9925, 0.2697, 0.9416], ["O", 0.387, 0.7733, 0.5434], ["Zn", 0.1191, 0.4328, 0.1263], ["Ga", 0.8546, 0.7651, 0.65], ["Zn", 0.132, 0.644, 0.0783], ["Zn", 0.0608, 0.0998, 0.3546], ["Zn", 0.144, 0.5029, 0.5118], ["Zn", 0.2622, 0.7217, 0.8497], ["O", 0.4525, 0.3896, 0.7312], ["O", 0.1604, 0.9913, 0.5829], ["O", 0.2289, 0.7965, 0.72], ["O", 0.1765, 0.1927, 0.42], ["O", 0.3526, 0.9783, 0.4235], ["O", 0.704, 0.8566, 0.9214], ["Zn", 0.166, 0.0638, 0.9333], ["O", 0.9964, 0.5698, 0.1274], ["O", 0.248, 0.4139, 0.8504], ["Ga", 0.9015, 0.4257, 0.4382], ["O", 0.6063, 0.7367, 0.6299], ["Zn", 0.4052, 0.2333, 0.6892], ["Zn", 0.5255, 0.7071, 0.502], ["O", 0.9656, 0.8492, 0.9298], ["O", 0.4882, 0.1451, 0.5632], ["Zn", 0.6342, 0.1242, 0.6188], ["Zn", 0.3764, 0.5109, 0.0908], ["O", 0.9675, 0.3024, 0.3869], ["O", 0.015, 0.5754, 0.8144], ["Zn", 0.8301, 0.8588, 0.0115]]}, "structure_after_r2scan": {"lattice_angstrom": [[12.511, -0.099, 0.051], [-0.099, 12.607, 0.068], [0.051, 0.068, 12.296]], "sites_fractional": [["O", 0.2253, 0.5433, 0.135], ["O", 0.8222, 0.9907, 0.095], ["Zn", 0.1161, 0.7387, 0.6243], ["O", 0.4181, 0.6108, 0.2186], ["Zn", 0.9024, 0.4695, 0.0472], ["O", 0.394, 0.373, 0.1477], ["O", 0.1034, 0.3761, 0.5835], ["O", 0.3683, 0.3209, 0.5487], ["Zn", 0.7567, 0.7602, 0.3815], ["O", 0.6435, 0.282, 0.1811], ["Zn", 0.8652, 0.5366, 0.8181], ["Zn", 0.4762, 0.0118, 0.7884], ["O", 0.2002, 0.6187, 0.5936], ["Zn", 0.9036, 0.2008, 0.502], ["O", 0.5705, 0.9412, 0.4966], ["Zn", 0.1206, 0.7996, 0.306], ["Zn", 0.0162, 0.7206, 0.8513], ["O", 0.6217, 0.3312, 0.9529], ["O", 0.207, 0.4609, 0.3756], ["O", 0.4796, 0.1756, 0.8166], ["Ga", 0.3477, 0.8912, 0.0086], ["Zn", 0.0879, 0.8516, 0.0223], ["Ga", 0.2155, 0.2737, 0.8261], ["Zn", 0.5666, 0.6145, 0.2647], ["O", 0.0635, 0.7739, 0.4643], ["Zn", 0.8861, 0.0801, 0.9802], ["O", 0.4624, 0.1746, 0.0911], ["Zn", 0.5224, 0.3254, 0.0834], ["O", 0.3674, 0.8881, 0.1577], ["O", 0.3598, 0.6197, 0.7702], ["O", 0.9736, 0.1857, 0.6462], ["Zn", 0.2167, 0.2838, 0.5566], ["Zn", 0.3719, 0.7495, 0.2029], ["O", 0.6092, 0.7161, 0.3664], ["Zn", 0.6675, 0.0352, 0.0828], ["Zn", 0.3999, 0.1409, 0.9574], ["O", 0.4258, 0.1935, 0.3288], ["Zn", 0.2749, 0.5677, 0.2949], ["Zn", 0.7167, 0.985, 0.8379], ["Ga", 0.3754, 0.4782, 0.8226], ["O", 0.0627, 0.7718, 0.162], ["O", 0.5552, 0.3656, 0.4714], ["O", 0.1451, 0.7218, 0.9455], ["Zn", 0.7469, 0.284, 0.0567], ["O", 0.7762, 0.1157, 0.5558], ["Zn", 0.4717, 0.6655, 0.8948], ["O", 0.9623, 0.0386, 0.4566], ["Zn", 0.1045, 0.1141, 0.6622], ["Zn", 0.6957, 0.4189, 0.4877], ["O", 0.613, 0.0, 0.7222], ["Zn", 0.9891, 0.3423, 0.6797], ["Zn", 0.5443, 0.1618, 0.2279], ["Zn", 0.0999, 0.1613, 0.1402], ["Zn", 0.8263, 0.9783, 0.5048], ["Zn", 0.067, 0.9295, 0.4796], ["O", 0.1314, 0.0058, 0.7919], ["O", 0.9925, 0.7976, 0.7037], ["O", 0.7974, 0.8966, 0.6374], ["O", 0.3742, 0.7576, 0.9587], ["O", 0.4461, 0.568, 0.5521], ["O", 0.82, 0.7264, 0.0966], ["O", 0.3767, 0.985, 0.6704], ["O", 0.7813, 0.5201, 0.9605], ["O", 0.3987, 0.991, 0.9184], ["Zn", 0.6406, 0.8798, 0.6277], ["O", 0.607, 0.6171, 0.8502], ["O", 0.6447, 0.4664, 0.6355], ["Zn", 0.3152, 0.8325, 0.4218], ["Zn", 0.7517, 0.3629, 0.6921], ["O", 0.6618, 0.0947, 0.9436], ["Ga", 0.3408, 0.6508, 0.6173], ["Ga", 0.4615, 0.2552, 0.4551], ["Zn", 0.716, 0.4101, 0.2387], ["Zn", 0.9354, 0.2751, 0.2324], ["Zn", 0.6548, 0.6074, 0.6848], ["O", 0.2377, 0.1251, 0.2036], ["O", 0.9659, 0.12, 0.2351], ["O", 0.7791, 0.4681, 0.3666], ["O", 0.8695, 0.0327, 0.8256], ["Ga", 0.2365, 0.9433, 0.695], ["O", 0.8901, 0.7084, 0.3135], ["O", 0.7813, 0.9203, 0.3595], ["Ga", 0.4886, 0.436, 0.5918], ["O", 0.0333, 0.4013, 0.9948], ["O", 0.2596, 0.731, 0.3185], ["O", 0.0398, 0.1367, 0.9981], ["Ga", 0.9363, 0.6899, 0.1767], ["Ga", 0.4422, 0.0024, 0.5359], ["O", 0.2455, 0.2036, 0.6984], ["Zn", 0.1328, 0.3301, 0.3535], ["Zn", 0.6214, 0.481, 0.9226], ["O", 0.1404, 0.9536, 0.3193], ["O", 0.2559, 0.193, 0.9417], ["O", 0.0943, 0.3058, 0.2], ["O", 0.845, 0.3665, 0.153], ["O", 0.07, 0.2938, 0.8173], ["O", 0.8332, 0.7064, 0.519], ["O", 0.8296, 0.3492, 0.5478], ["O", 0.9934, 0.5376, 0.4593], ["Zn", 0.6282, 0.9578, 0.3568], ["Zn", 0.7332, 0.6073, 0.0804], ["O", 0.4473, 0.5124, 0.9513], ["O", 0.6995, 0.2211, 0.7374], ["Zn", 0.3364, 0.2376, 0.1712], ["O", 0.2053, 0.9477, 0.033], ["O", 0.8513, 0.2299, 0.9605], ["Zn", 0.8597, 0.006, 0.2508], ["Ga", 0.617, 0.211, 0.8631], ["O", 0.8765, 0.3953, 0.7704], ["O", 0.6372, 0.5275, 0.1641], ["Zn", 0.29, 0.1059, 0.3637], ["Zn", 0.8393, 0.1357, 0.7109], ["Zn", 0.7078, 0.7328, 0.8565], ["Zn", 0.2397, 0.9706, 0.195], ["Zn", 0.9856, 0.9357, 0.7931], ["O", 0.7993, 0.6665, 0.7515], ["Zn", 0.0982, 0.4651, 0.8558], ["O", 0.6204, 0.0322, 0.2264], ["Ga", 0.9535, 0.6734, 0.4421], ["Ga", 0.9901, 0.2702, 0.9408], ["O", 0.3869, 0.77, 0.5393], ["Zn", 0.1166, 0.4354, 0.1277], ["Ga", 0.855, 0.7659, 0.6516], ["Zn", 0.1316, 0.6442, 0.0765], ["Zn", 0.0672, 0.1, 0.3567], ["Zn", 0.143, 0.506, 0.5113], ["Zn", 0.2639, 0.7237, 0.8469], ["O", 0.4508, 0.3921, 0.7333], ["O", 0.1608, 0.9946, 0.5793], ["O", 0.2267, 0.8015, 0.7189], ["O", 0.1779, 0.1946, 0.4227], ["O", 0.3547, 0.9797, 0.4197], ["O", 0.7021, 0.8584, 0.9263], ["Zn", 0.1677, 0.0657, 0.9318], ["O", 0.9956, 0.5668, 0.1279], ["O", 0.2443, 0.4174, 0.8479], ["Ga", 0.903, 0.4247, 0.4375], ["O", 0.6032, 0.7358, 0.6342], ["Zn", 0.4055, 0.2353, 0.6899], ["Zn", 0.5268, 0.7092, 0.501], ["O", 0.9646, 0.8484, 0.9303], ["O", 0.4939, 0.1458, 0.5585], ["Zn", 0.6368, 0.1249, 0.618], ["Zn", 0.3752, 0.5117, 0.0936], ["O", 0.9667, 0.3022, 0.3867], ["O", 0.0141, 0.5777, 0.8158], ["Zn", 0.8301, 0.8568, 0.0145]]}, "run_times": ["r²SCAN and HSE06 on the channel's crystal in our DFT code (4 atoms): 11 s on 16 vCPUs (Intel Xeon).", "melt, quench and vibrations of the glass with PET-MAD, 6 runs (147 atoms): 1,848 to 3,832 s each on 4 vCPUs (AMD EPYC, Intel Xeon).", "r²SCAN relaxation of the glass in our DFT code, 6 runs (147 atoms): 253 to 1,046 s each on 16 vCPUs (Intel Xeon).", "levels of the glass in our DFT code, once with HSE06 and twice with dielectric-dependent PBE0, 6 runs (147 atoms): 1,104 to 1,417 s each on 16 vCPUs (Intel Xeon).", "melt and quench of the insulator on the channel with PET-MAD, 10 runs (324 atoms): 1,195 to 1,860 s each on 16 vCPUs (AMD EPYC, Intel Xeon).", "r²SCAN relaxation of the stack in our DFT code, 10 runs (414 atoms): 522 to 1,761 s each on 16 vCPUs (Intel Xeon)."]}